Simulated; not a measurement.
{"formula": "Fe3Ge", "space_group": "Fm-3m", "property": "relaxed structure and formation energy", "method": {"name": "r²SCAN", "program": "dft", "known_error": "On magnetic metals in our tests, it missed measured formation enthalpies by 0.08 eV per atom and volumes by 2% on average."}, "notes": ["A learned potential took the relaxation's first steps, and DFT finished it. No distortion of lower symmetry was looked for, except any that an order of spins or orbitals brings, so the crystal may be unstable against one.", "The hull is built from a list of measured and predicted phases of these elements, in the same method. Most of those were relaxed by a learned potential and then loosely by DFT, which in a few left the potential's cell as it was.", "In our tests the cohesive energies of 22 transition metals missed by 0.4 eV per atom on average, and a compound carries its elements' errors in proportion.", "The states at the Fermi level are averaged over about 0.1 eV.", "A label such as Fe1 counts that element's sites, in the structure's order.", "The formation energy is relative to ferromagnetic bcc Fe and diamond Ge.", "A real form can lie above another if it is made at high pressure or temperature. DFT can also misrank two forms, as r²SCAN puts rutile above anatase, and hcp Co above bcc.", "r²SCAN puts the magnetic metals Cr, Fe and Co too low in energy beside many of their compounds, so one that has been made can seem unstable, most of all where that element is among its competing phases. In our tests, the formation energies of CoSb, Co₂P, Zr₂Co, HfCo₂, FeGe, FeSi and Cr₃Si lay about 0.1 to 0.2 eV per atom above measured ones, but those of Pt's alloys with Cr or Fe (CrPt₃, FePt, FePt₃ and Fe₃Pt) lay about as far below.", "r²SCAN can give a metal moments that are too large, or that the real one lacks, and can choose the wrong order."], "caution": "Some of these results are doubtful; see the notes after them.", "values": {"formation_energy_eV_per_atom": -0.011, "energy_above_hull_meV_per_atom": 65, "cohesive_energy_eV_per_atom": 4.48, "band_gap_eV": 0.0, "states_at_fermi_level_per_eV_per_atom": 0.71, "unenhanced_sommerfeld_coefficient_mJ_per_K2_per_mol_of_atoms": 1.67, "density_g_per_cm3": 8.38, "volume_Å3_per_atom": 11.9, "magnetic_order": "ferromagnetic", "kind_of_order_is_decided_in_this_method": true, "net_moment_μB_per_formula_unit": 7.18, "dimensions_of_bonding": 3, "is_polar": false, "nearest_neighbours_Å": {"Fe–Fe": 2.49, "Fe–Ge": 2.49}, "neighbours": {"Fe1": "8 Fe at 2.49 Å and 6 Ge at 2.88 Å", "Fe2": "10 Fe (4 at 2.49 and 6 at 2.88 Å) and 4 Ge at 2.49 Å", "Ge": "14 Fe (8 at 2.49 and 6 at 2.88 Å)"}, "lowest_mixture_of_other_formulas": [{"formula": "Fe4Ge", "space_group": "P-1", "share_of_atoms": 0.938, "formation_energy_eV_per_atom": -0.062, "structure_is_by_analogy": true}, {"formula": "Ge", "share_of_atoms": 0.062}], "energy_above_that_mixture_meV_per_atom": 48}, "measured": ["Measured: saturation moment per atom 1.323 μB (saturation magnetisation).", "Measured on Fe3Ge (P63/mmc): volume 12.21 Å³/atom (diffraction)."], "structure": {"cell": {"a": 5.753}, "sites": [["Fe", "4a", 0, 0, 0], ["Fe", "8c", 0.25, 0.25, 0.25], ["Ge", "4b", 0.5, 0.5, 0.5]], "relaxed_in": "r²SCAN", "before_relaxation": {"source": "a calculated one from the Materials Project", "space_group": "Fm-3m", "cell": {"a": 5.751}, "sites": [["Fe", "4a", 0, 0, 0], ["Fe", "8c", 0.25, 0.25, 0.25], ["Ge", "4b", 0.5, 0.5, 0.5]]}}, "notes_on_the_results": {"notes": ["In a separate calculation of its elastic constants at 0 K, a strain lowered the structure's energy, so it came out mechanically unstable. These values are for it undistorted.", "The crystal lies 65 meV per atom above another structure of this formula, one from the Materials Project in space group Pm-3m. That structure has a formation energy of −0.075 eV per atom and 12.3 Å³ per atom, and is listed with 4 atoms in its primitive cell. On its own mesh of k-points, that structure's gap is zero in r²SCAN (a full calculation may find another magnetic order). The Materials Project or the COD lists a sample in that space group.", "The relaxed crystal is itself among the listed phases, one from the Materials Project, and the Materials Project or the COD lists a sample in its space group."]}, "run_times": {"relaxation_and_ground_state": ["r²SCAN single point, 11 runs: from 4 s (4 atoms, 1,024 k-points, light settings) to 1.9 min (16 atoms, 448 k-points, spin-polarised) on 4 vCPUs, summing to 5.0 min.", "r²SCAN single point (16 atoms, 256 k-points, spin-polarised, light settings): 17 s on 16 vCPUs (AMD EPYC).", "r²SCAN relaxation, 2 runs (spin-polarised): 36 s (4 atoms, 9×9×9 k-mesh, 7 steps) and 1.7 min (16 atoms, 180 k-points, 4 steps) on 4 vCPUs.", "r²SCAN relaxation, 4 runs (spin-polarised): from 57 s (4 atoms, 16×16×16 k-mesh, 4 steps) to 2.3 min (8 atoms, 392 k-points, 8 steps) on 16 vCPUs, summing to 6.6 min.", "r²SCAN relaxation (16 atoms, 210 k-points, spin-polarised, 12 steps): 44 s on one H100 GPU.", "r²SCAN single point with band energies (4 atoms, 16×16×16 k-mesh, bands at 145 k-points, spin-polarised): 44 s on 4 vCPUs (Intel Xeon).", "Together these used 2.4 vCPU-hours and 44 s of an H100."]}}